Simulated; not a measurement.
{"material": "Sr(111) on Ta₂Si(101) (CuAl₂ structure)", "family": "metal films on silicides and a germanide", "design": {"metal": "Sr(111)", "substrate": "Ta2Si(101)"}, "interface": "Sr(111) on Ta₂Si(101) (CuAl₂ structure)", "metal_structure": "fcc", "model": "A clean film on a clean face, at 0 K. It is strained to a common cell with at least six of its atoms to a layer, and never to a smaller one or a multiple of that, even where the two lattices match, so it usually meets the face at many different sites. The work of adhesion is the work to part them, or twice the metal's surface energy if that is less. The contact angle follows from it by the Young–Dupré equation.", "method": "r²SCAN+rVV10 with PAW at 450 eV, in the DFT code. The learned potential PET-MAD searched for the face's reconstruction and the film's placing, and DFT relaxed the lowest that it found, with the ceramic's lower half held and the film's outer layers rigid. There is no dipole correction. Each material's crystal and surface energy, and an insulator's band edges, were calculated once beforehand, and aren't among this design's timed runs.", "check_against_measurements": {"summary": "No measurement of wetting was found for these crystals, so the values are unchecked. On insulating oxides and halides, the same method's changes were 0.73 J/m² off, against 0.84 for predicting none.", "properties": {}}, "warnings": ["To fit the cell, the film is strained by over 7% in one direction, far more than a thick film would hold. The work to part is that strained film's, while the metal's surface energy, which sets the contact angle and caps the work of adhesion, is the unstrained one."], "work_of_adhesion_J_per_m2": 0.86, "work_to_part_J_per_m2": 1.91, "work_to_part_before_sides_relax_J_per_m2": 2.04, "work_to_part_by_PET_MAD_J_per_m2": 1.57, "given_back_as_sides_relax_J_per_m2": {"film": 0.08, "ceramic": 0.05}, "contact_angle_degrees": 0, "metal_surface_energy_J_per_m2": 0.43, "ceramic_surface_energy_mean_of_both_faces_J_per_m2": 3.06, "first_layer_above_highest_ceramic_atom_angstrom": 2.53, "first_layer_to_nearest_ceramic_atom": {"Sr–Ta": {"least_angstrom": 3.33, "mean_angstrom": 3.49, "film_atoms": 6, "film_atoms_near_the_least": 5, "near_means_within_angstrom": 0.35}, "Sr–Si": {"least_angstrom": 2.92, "mean_angstrom": 3.14, "film_atoms": 6, "film_atoms_near_the_least": 4, "near_means_within_angstrom": 0.35}}, "in_the_top_angstrom_of_a_cell_of_the_bare_face": "1 Si and 2 Ta", "area_angstrom2": 97.9, "film_principal_strains": [0.0707, -0.0436], "angle_as_laid_between_film_shortest_in_plane_bond_and_face_shortest_repeat_degrees": 10.4, "k_mesh": [3, 2, 1], "crystals": ["Ta₂Si is indexed in I4/mcm, with a = 6.153 Å, c = 5.041 Å, as DFT relaxed it. It started from the Materials Project's entry mp-2783, which PET-MAD relaxed first."], "structure_relaxed_by_PET_MAD": {"cell_angstrom": [[-6.291, 4.867, 0.0], [-7.53, -9.734, 0.0], [0.0, 0.0, 34.271]], "elements": ["Ta", "Ta", "Ta", "Ta", "Si", "Si", "Si", "Si", "Ta", "Ta", "Ta", "Ta", "Ta", "Ta", "Ta", "Ta", "Si", "Si", "Si", "Si", "Ta", "Ta", "Ta", "Ta", "Ta", "Ta", "Ta", "Ta", "Si", "Si", "Si", "Si", "Ta", "Ta", "Ta", "Ta", "Ta", "Ta", "Ta", "Ta", "Si", "Si", "Si", "Si", "Ta", "Ta", "Ta", "Ta", "Ta", "Ta", "Ta", "Ta", "Si", "Si", "Si", "Si", "Ta", "Ta", "Ta", "Ta", "Ta", "Ta", "Ta", "Ta", "Si", "Si", "Si", "Si", "Ta", "Ta", "Ta", "Ta", "Sr", "Sr", "Sr", "Sr", "Sr", "Sr", "Sr", "Sr", "Sr", "Sr", "Sr", "Sr", "Sr", "Sr", "Sr", "Sr", "Sr", "Sr", "Sr", "Sr", "Sr", "Sr", "Sr", "Sr"], "positions_angstrom": [[-9.538, -1.682, 5.583], [-4.51, -1.682, 5.583], [-5.773, 3.185, 5.583], [-8.275, -6.549, 5.583], [-6.971, -2.41, 5.5], [-1.943, -2.41, 5.5], [-3.206, 2.457, 5.5], [-5.708, -7.277, 5.5], [-5.642, -4.656, 6.112], [-6.906, 0.211, 6.112], [-1.877, 0.211, 6.112], [-10.67, -4.656, 6.112], [-8.235, -4.028, 7.254], [-3.206, -4.028, 7.254], [-4.47, 0.839, 7.254], [-6.971, -8.894, 7.254], [-8.155, -1.423, 7.668], [-3.127, -1.423, 7.668], [-11.92, -6.29, 7.668], [-6.892, -6.29, 7.668], [-5.668, -2.113, 7.96], [-6.931, 2.754, 7.96], [-9.432, -6.98, 7.96], [-10.696, -2.113, 7.96], [-5.676, -4.627, 9.278], [-6.939, 0.24, 9.278], [-1.911, 0.24, 9.278], [-10.704, -4.627, 9.278], [-9.458, -0.462, 9.57], [-4.43, -0.462, 9.57], [-13.223, -5.329, 9.57], [-8.195, -5.329, 9.57], [-8.165, -2.733, 9.935], [-3.137, -2.733, 9.935], [-4.4, 2.134, 9.935], [-6.902, -7.6, 9.935], [-5.726, -2.115, 11.178], [-6.985, 2.751, 11.182], [-9.489, -6.98, 11.182], [-10.757, -2.111, 11.18], [-4.404, -4.381, 11.557], [-5.661, 0.482, 11.563], [-8.168, -9.24, 11.561], [-9.437, -4.37, 11.554], [-8.179, -0.226, 11.9], [-3.154, -0.223, 11.898], [-11.955, -5.092, 11.898], [-6.922, -5.093, 11.897], [-8.183, -2.715, 13.176], [-3.15, -2.716, 13.152], [-4.41, 2.15, 13.167], [-6.916, -7.576, 13.187], [-5.69, -3.401, 13.454], [-6.934, 1.459, 13.456], [-1.926, 1.451, 13.473], [-10.736, -3.408, 13.47], [-5.578, -0.805, 13.901], [-6.855, 4.078, 13.872], [-9.377, -5.654, 13.842], [-10.62, -0.795, 13.876], [-8.173, -0.221, 15.006], [-3.168, -0.184, 15.124], [-11.998, -5.055, 15.082], [-6.94, -5.088, 14.976], [-6.86, -2.497, 15.601], [-8.102, 2.382, 15.461], [-10.583, -7.274, 15.501], [-11.855, -2.401, 15.637], [-4.273, -3.151, 15.572], [-5.505, 1.737, 15.602], [-8.039, -8.032, 15.616], [-9.325, -3.215, 15.583], [-7.403, 3.164, 18.167], [-2.923, 2.059, 18.441], [-9.893, -0.662, 17.842], [-5.52, -0.923, 17.865], [-12.087, -3.851, 18.34], [-7.558, -4.592, 18.174], [-2.902, -0.516, 21.856], [-4.801, 3.528, 21.9], [-5.316, -3.785, 21.729], [-7.257, 0.292, 21.716], [-7.852, -7.03, 21.818], [-9.709, -3.024, 21.735], [-4.767, 0.922, 25.269], [-0.366, 0.111, 25.269], [-7.277, -2.322, 25.269], [-2.876, -3.134, 25.269], [-9.787, -5.567, 25.269], [-5.386, -6.378, 25.269], [-6.864, 2.544, 28.771], [-2.464, 1.733, 28.771], [-9.374, -0.7, 28.771], [-4.973, -1.511, 28.771], [-11.884, -3.945, 28.771], [-7.483, -4.756, 28.771]]}, "structure_relaxed_by_DFT": {"cell_angstrom": [[-6.291, 4.867, 0.0], [-7.53, -9.734, 0.0], [0.0, 0.0, 34.271]], "elements": ["Ta", "Ta", "Ta", "Ta", "Si", "Si", "Si", "Si", "Ta", "Ta", "Ta", "Ta", "Ta", "Ta", "Ta", "Ta", "Si", "Si", "Si", "Si", "Ta", "Ta", "Ta", "Ta", "Ta", "Ta", "Ta", "Ta", "Si", "Si", "Si", "Si", "Ta", "Ta", "Ta", "Ta", "Ta", "Ta", "Ta", "Ta", "Si", "Si", "Si", "Si", "Ta", "Ta", "Ta", "Ta", "Ta", "Ta", "Ta", "Ta", "Si", "Si", "Si", "Si", "Ta", "Ta", "Ta", "Ta", "Ta", "Ta", "Ta", "Ta", "Si", "Si", "Si", "Si", "Ta", "Ta", "Ta", "Ta", "Sr", "Sr", "Sr", "Sr", "Sr", "Sr", "Sr", "Sr", "Sr", "Sr", "Sr", "Sr", "Sr", "Sr", "Sr", "Sr", "Sr", "Sr", "Sr", "Sr", "Sr", "Sr", "Sr", "Sr"], "positions_angstrom": [[-9.538, -1.682, 5.583], [-4.51, -1.682, 5.583], [-5.773, 3.185, 5.583], [-8.275, -6.549, 5.583], [-6.971, -2.41, 5.5], [-1.943, -2.41, 5.5], [-3.206, 2.457, 5.5], [-5.708, -7.277, 5.5], [-5.642, -4.656, 6.112], [-6.906, 0.211, 6.112], [-1.877, 0.211, 6.112], [-10.67, -4.656, 6.112], [-8.235, -4.028, 7.254], [-3.206, -4.028, 7.254], [-4.47, 0.839, 7.254], [-6.971, -8.894, 7.254], [-8.155, -1.423, 7.668], [-3.127, -1.423, 7.668], [-11.92, -6.29, 7.668], [-6.892, -6.29, 7.668], [-5.668, -2.113, 7.96], [-6.931, 2.754, 7.96], [-9.432, -6.98, 7.96], [-10.696, -2.113, 7.96], [-5.676, -4.627, 9.278], [-6.939, 0.24, 9.278], [-1.911, 0.24, 9.278], [-10.704, -4.627, 9.278], [-9.458, -0.462, 9.57], [-4.43, -0.462, 9.57], [-13.223, -5.329, 9.57], [-8.195, -5.329, 9.57], [-8.165, -2.733, 9.935], [-3.137, -2.733, 9.935], [-4.4, 2.134, 9.935], [-6.902, -7.6, 9.935], [-5.698, -2.116, 11.191], [-6.959, 2.751, 11.196], [-9.464, -6.979, 11.199], [-10.731, -2.11, 11.198], [-4.41, -4.382, 11.562], [-5.669, 0.481, 11.568], [-8.174, -9.241, 11.568], [-9.442, -4.373, 11.558], [-8.191, -0.214, 11.875], [-3.164, -0.21, 11.877], [-11.961, -5.075, 11.875], [-6.93, -5.078, 11.873], [-8.202, -2.724, 13.17], [-3.172, -2.726, 13.152], [-4.431, 2.142, 13.163], [-6.937, -7.584, 13.193], [-5.706, -3.404, 13.469], [-6.956, 1.454, 13.478], [-1.943, 1.453, 13.489], [-10.748, -3.406, 13.479], [-5.603, -0.81, 13.9], [-6.882, 4.069, 13.872], [-9.394, -5.653, 13.848], [-10.636, -0.794, 13.883], [-8.193, -0.215, 15.03], [-3.195, -0.169, 15.126], [-12.013, -5.04, 15.077], [-6.951, -5.079, 14.991], [-6.899, -2.485, 15.588], [-8.146, 2.392, 15.48], [-10.617, -7.264, 15.494], [-11.894, -2.397, 15.614], [-4.315, -3.089, 15.58], [-5.542, 1.774, 15.604], [-8.07, -8.048, 15.616], [-9.361, -3.176, 15.587], [-7.457, 3.238, 18.192], [-2.981, 2.119, 18.436], [-10.025, -0.592, 17.84], [-5.603, -0.863, 17.855], [-12.164, -3.776, 18.361], [-7.659, -4.487, 18.21], [-2.91, -0.495, 21.85], [-4.817, 3.548, 21.885], [-5.313, -3.774, 21.684], [-7.266, 0.303, 21.694], [-7.874, -7.009, 21.784], [-9.734, -2.992, 21.716], [-4.762, 0.922, 25.25], [-0.362, 0.111, 25.25], [-7.272, -2.322, 25.25], [-2.872, -3.134, 25.25], [-9.782, -5.567, 25.25], [-5.381, -6.378, 25.25], [-6.86, 2.544, 28.752], [-2.459, 1.733, 28.752], [-9.369, -0.7, 28.752], [-4.969, -1.512, 28.752], [-11.879, -3.945, 28.752], [-7.479, -4.756, 28.752]]}, "work_of_adhesion_is_capped": "The calculated work to part is larger than the metal's own work of cohesion, so the work of adhesion is the latter. The work to part is the interface's, and a margin of under about 0.1 J/m² doesn't settle which would break first.", "run_times": ["search of a film's placings with PET-MAD (96 atoms): 66 s on 16 vCPUs (AMD EPYC).", "r²SCAN+rVV10 relaxation of a slab, 5 runs (24 to 96 atoms): 43 to 293 s each on 16 vCPUs (AMD EPYC, Intel Xeon)."]}